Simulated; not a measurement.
{"formula": "Sr2PdPt2", "space_group": "C2/c", "property": "optical response and colour of a metal", "method": {"name": "r²SCAN", "program": "dft", "known_error": "In our tests on 21 metals, its reflectance near 633 nm missed the measured one by 4 percentage points in the median, but by 19 to 28 in copper, TiN and AuAl₂, and in an earlier test by 38 in VN."}, "notes": ["The spectrum is that of independent particles, without local fields or spin–orbit coupling. The free electrons' damping isn't calculated, but taken as 0.1 eV. The transitions between bands are smeared by 0.1 eV, and their lifetimes, which would smooth peaks and dips, are left out.", "A reflectance is a flat surface's at normal incidence, and the colour is that of its mirror reflection in daylight. They and ε are means over polarisations. The film is free-standing and has that mean ε, and the sunlight is AM1.5G. The sphere is far smaller than the wavelength, and a value for a range is a mean over photon energy.", "The lowest plasmon is taken as the first energy at which ε₁ rises through zero with an ε₂ under 2, or under 5 if that zero is sharp. The strongest peak of energy loss can lie far higher."], "values": {"unscreened_plasma_energy_of_free_electrons_eV": 2.8, "least_unscreened_plasma_energy_over_polarisations_eV": 2.29, "polarisation_of_plasmon_and_onset": "in the direction in which the crystal conducts best", "lowest_plasmon_eV": 7.5, "interband_onset_eV": null, "reflectance_percent": {"450 nm": 43, "550 nm": 46, "633 nm": 47, "650 nm": 47}, "permittivity_at_633_nm": {"ε1": 1.4, "ε2": 16}, "interband_ε2": {"0.5 eV": 33, "0.75 eV": 27, "1 eV": 21, "1.25 eV": 18, "1.5 eV": 17, "2 eV": 15, "3 eV": 9.8, "5 eV": 6.3}, "colour_CIELAB": {"L*": 73, "a*": 1, "b*": 3, "C*": 4}, "sunlight_absorbed_by_an_opaque_piece_percent": 51, "daylight_through_a_10_nm_film_percent": 33, "width_of_hyperbolic_range_eV": 0.0, "absorption_of_a_small_sphere_in_water_um2_per_um3": {"400 to 700 nm": 19, "700 to 1350 nm": 6.9}, "mean_interband_ε2_from_800_to_2500_nm": 22}, "structure": {"cell": {"a": 9.616, "b": 5.745, "c": 8.606, "beta": 103.23}, "sites": [["Sr", "8f", 0.1516, 0.1361, 0.1546], ["Pd", "4e", 0, 0.6398, 0.25], ["Pt", "8f", 0.1298, 0.368, 0.5046]], "relaxed_in": "r²SCAN", "starting_structure": "a calculated one from the Alexandria database"}, "ground_state": {"method": "r²SCAN", "program": "dft", "energy_above_hull_meV_per_atom": 56, "magnetic_order": "none"}, "notes_on_the_results": {"notes": ["The free electrons' plasma energy is 2.80 eV (3.5 at 10° from a, 2.4 along b and 2.3 at 23° from c). The plasmon is given for light polarised in the direction in which the crystal conducts best. That polarisation's ε₁ first rises through zero at 1.81 eV, but with an ε₂ of 16 that is too damped to count as a plasmon. The lowest zero that is sharp, or has little loss, is the plasmon at 7.50 eV.", "For light polarised in the direction in which the crystal conducts best, the ε₂ of the transitions between bands is already over 1 at 0.3 eV, the lowest energy that is looked at, so no onset is given. A clear window, in which it stays under 1 just above the plasmon, is looked for only where the plasmon lies under 5 eV.", "At 633 nm, by axis, ε is −2.4 + 21i at 28° from c, 3.1 + 13i at 41° from a and 3.5 + 12i along b. Depending on the polarisation, the reflectance runs from 41 to 57%, a contrast of 15 points by the unrounded values.", "The absorption of a small sphere of it in water has no strong, clear peak between 0.5 and 5 eV, but rises to 77 μm² per μm³ by 5 eV. The sphere's plasmon needs ε₁ near −3.5 and a small ε₂.", "From 0.45 eV to 5.14 eV, ε₁ is negative for one polarisation and positive for another, and that is the widest of several such stretches. But to count as hyperbolic it has to be larger in size than ε₂ in both, and no such range is 0.05 eV wide. Within that stretch it comes nearest at 0.64 eV, where ε is −30 + 44i at 9° from a and 16 + 26i nearly perpendicular to the ab plane.", "The remaining notes are on the crystal's structure and ground state.", "Another structure of this formula, one from Alexandria in space group Immm, lies 41 meV per atom below the crystal."]}, "run_times": {"this_property": ["r²SCAN single point with independent-particle optics (10 atoms, 288 k-points, 144-point k-mesh for the optics, 190 bands, k·p interpolation between the k-points): 83 s on 16 vCPUs (AMD EPYC)."]}}